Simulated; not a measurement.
{"formula": "C6H8Cl3NO", "space_group": "P2_1/c", "property": "Bader charges", "method": {"name": "r²SCAN+rVV10, with Bader's analysis of the density", "program": "our DFT code", "known_error": "In our tests on over 100 crystals, our DFT code's and VASP's mean charges of an element differed by 0.01 e in the median, and by about 0.3 e at most, in perchlorates, where our DFT code's match a calculation with all the electrons."}, "notes": ["Sites are numbered by element in the order of the structure's list, and are given only where an element's atoms differ by 0.05 e or more.", "A Bader charge is not an oxidation state: in a salt it's usually smaller, and in an alloy it also counts how the atoms share the space.", "Our own script averages the atoms' charges, and gives any maximum of the density on a bond between two like atoms of a non-metal or metalloid to those atoms.", "The remaining notes are on the crystal's structure and ground state.", "In a crystal of molecules, the gap in r²SCAN+rVV10 was typically 35 to 45% narrower than by G₀W₀ in our tests."], "structure": {"cell": {"a": 7.527, "b": 6.321, "c": 19.809, "beta": 106.3}, "sites": [["C", "4e", 0.1411, 0.1709, 0.4367], ["C", "4e", 0.1719, 0.1974, 0.5086], ["C", "4e", 0.2039, 0.5108, 0.9109], ["C", "4e", 0.2626, 0.0411, 0.5547], ["C", "4e", 0.2947, 0.6682, 0.9565], ["C", "4e", 0.3223, 0.6405, 0.0282], ["H", "4e", 0.0366, 0.5925, 0.8132], ["H", "4e", 0.1241, 0.1609, 0.0289], ["H", "4e", 0.1903, 0.0968, 0.3097], ["H", "4e", 0.2631, 0.6551, 0.825], ["H", "4e", 0.2842, 0.0606, 0.6107], ["H", "4e", 0.3443, 0.6916, 0.436], ["H", "4e", 0.3434, 0.5469, 0.2804], ["H", "4e", 0.513, 0.6998, 0.298], ["O", "4e", 0.3994, 0.6663, 0.3103], ["N", "4e", 0.1724, 0.5401, 0.8361], ["Cl", "4e", 0.0234, 0.1373, 0.879], ["Cl", "4e", 0.2224, 0.2252, 0.7212], ["Cl", "4e", 0.4344, 0.6647, 0.586]], "relaxed_in": "r²SCAN+rVV10", "starting_structure": "a measured one from the Crystallography Open Database"}, "values": {"mean_charges_e": {"C": 0.09, "H": 0.39, "O": -1.24, "N": -1.22, "Cl": -0.4}, "charges_of_unlike_sites_e": {"C1": 0.08, "C2": 0.03, "C3": 0.33, "C4": 0.02, "C5": 0.04, "C6": 0.06, "H1": 0.49, "H2": 0.1, "H3": 0.49, "H4": 0.55, "H5": 0.12, "H6": 0.12, "H7": 0.61, "H8": 0.61, "Cl1": -0.22, "Cl2": -0.74, "Cl3": -0.22}, "mean_basin_volumes_Å3": {"C": 10.0, "H": 3.8, "O": 20.3, "N": 13.8, "Cl": 32.1}}, "ground_state": {"method": "r²SCAN+rVV10", "program": "our DFT code", "energy_above_hull_meV_per_atom": 184, "magnetic_order": "none"}, "notes_on_the_results": {"notes": ["The basins leave out 2% of the cell, where the density is under 0.001 electrons per bohr³."]}, "run_times": {"this_property": ["Our DFT code, r²SCAN+rVV10 single point with Bader charges (76 atoms, 50 k-points): 57 s on 16 vCPUs (Intel Xeon)."]}}